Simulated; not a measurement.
{"formula": "Ba2BiVO6", "space_group": "Cmc2_1", "property": "Pockels effect", "method": {"name": "r²SCAN perturbation theory for χ⁽²⁾, the Raman tensors, the Born charges and the vibrations at Γ, in a clamped cell at 0 K and at low optical frequency", "program": "The DFT code, with our own scripts for combining those by Veithen, Gonze and Ghosez's formula", "known_error": "In our tests on ten bulk crystals with gaps over 1.5 eV in r²SCAN, a main entry was typically 16% from the measured one and 0.6 to 1.3 times it, but three or four times off against films of AlN and GaN, and other entries were rougher."}, "notes": ["r is in Voigt's notation, with x, y and z along a, b and c. Symmetry gives the entries that aren't listed, and all change sign in the inverted crystal.", "Each largest value is over all polarisations of the light and directions of the field. The field's sense, which isn't given, is the one that makes r positive, and its parts' signs follow that.", "A field E changes the refractive index n by −n³rE/2.", "Where a cation has a lone pair, as Pb, Bi and Sn can, r²SCAN can greatly overstate the polar distortion, as it did in PbTiO₃ and Sn₂P₂S₆.", "The tests that give the known error had no compound of Bi.", "The values leave out spin–orbit coupling.", "The remaining notes are on the crystal's structure and ground state.", "With spin–orbit coupling a gap in r²SCAN is usually too narrow, so it needn't be nearer the real one than the gap without."], "structure": {"cell": {"a": 10.047, "b": 12.803, "c": 5.86}, "sites": [["Ba", "8b", 0.1977, 0.1117, 0], ["Bi", "4a", 0, 0.4232, 0.0227], ["V", "4a", 0, 0.1873, 0.4527], ["O", "4a", 0, 0.0619, 0.3465], ["O", "4a", 0, 0.191, 0.7442], ["O", "8b", 0.1338, 0.4944, 0.762], ["O", "8b", 0.139, 0.2454, 0.3405]], "relaxed_in": "r²SCAN", "starting_structure": "a calculated one from the Open Quantum Materials Database"}, "values": {"largest_r_pm_per_V": 2.17, "largest_n3r_pm_per_V": 14.2, "largest_n3r_over_the_permittivity_along_the_field_pm_per_V": 1.17, "of_the_largest_r": {"light_polarised": "along a", "field": "along c", "electrons_part_pm_per_V": 0.53, "ions_part_pm_per_V": 1.65, "clamped_permittivity_along_the_field": 15.8, "vibrations_that_give_most": [{"frequency_cm-1": 116, "part_pm_per_V": 1.05, "kinetic_energy": "45% on O, 34% on Ba and 19% on V"}, {"frequency_cm-1": 192, "part_pm_per_V": 0.43, "kinetic_energy": "65% on O, 23% on V and 12% on Ba"}, {"frequency_cm-1": 58, "part_pm_per_V": 0.39, "kinetic_energy": "58% on Bi, 20% on Ba and 14% on O"}]}, "of_the_largest_n3r_over_the_permittivity": {"light_polarised": "at θ = 43° from z and φ = 90° from x", "field": "at θ = 78° from z and φ = 90° from x", "refractive_index": 1.911, "r_pm_per_V": 1.93, "electrons_part_pm_per_V": 0.21, "ions_part_pm_per_V": 1.72, "clamped_permittivity_along_the_field": 11.5, "vibrations_that_give_most": [{"frequency_cm-1": 61, "part_pm_per_V": 0.89, "kinetic_energy": "61% on Ba and 29% on Bi"}, {"frequency_cm-1": 107, "part_pm_per_V": 0.82, "kinetic_energy": "54% on Ba, 25% on O and 14% on V"}]}, "r_pm_per_V": {"r13": 2.17, "r42": 1.83, "r23": 1.45, "r51": 1.18, "r33": 0.04}, "electrons_parts_pm_per_V": {"r13": 0.53, "r42": 0.24, "r23": 0.29, "r51": 0.46, "r33": -0.53}, "ions_parts_pm_per_V": {"r13": 1.65, "r42": 1.59, "r23": 1.16, "r51": 0.72, "r33": 0.56}, "refractive_indices_for_light_polarised": {"along a": 1.871, "along b": 1.826, "along c": 1.997}}, "ground_state": {"method": "r²SCAN", "program": "dft", "energy_above_hull_meV_per_atom": 44, "magnetic_order": "none"}, "notes_on_the_results": {"notes": ["The electrons' response keeps r²SCAN's own gap, which is about 3.3 eV on its k-mesh, though a mesh can miss the band edges. The cell is clamped, as above its acoustic resonances, so the part that a piezoelectric strain adds is left out.", "The product n³r is largest for about the same light and field as r.", "The remaining notes are on the crystal's structure and ground state.", "Without spin–orbit coupling, a wide gap in r²SCAN of an oxide of Bi is typically within about 10% of the measured edge of absorption."]}, "run_times": {"this_property": ["r²SCAN DFPT Raman tensors and χ⁽²⁾ with their ground state (20 atoms, 12 k-points, 96-point k-mesh for the field's response in a reduced basis): 29 min on 16 vCPUs (AMD EPYC).", "r²SCAN DFPT Γ-point phonons, permittivity and Born charges with their ground state (20 atoms, 32 k-points, 128-point k-mesh for the field's response in a reduced basis): 19 min on 16 vCPUs (Intel Xeon).", "Together these used 13 vCPU-hours."]}}